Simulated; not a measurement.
{"formula": "ScWFe4", "space_group": "F-43m", "property": "electric field gradients and quadrupole couplings", "method": {"name": "r²SCAN", "program": "dft", "known_error": "In our tests on 74 crystals, none a known magnet or with a U, 83 quadrupole couplings lay typically 10% from the measured ones, but small ones can be far off, and in four salts with nearly degenerate d orbitals Fe's Mössbauer splittings were mostly 1.6 to 3 times too large."}, "notes": ["The gradients are for atoms at rest. Vzz is the tensor's principal value of largest size.", "Spin–orbit coupling is left out, which can move the gradients at and beside W. In our tests it moved some heavy elements' by next to nothing, and Bi's in Bi₂Se₃ by over half.", "The gradients are those of the magnetic state, whose order, uneven filling of the orbitals or slight distortion can give a site a gradient or an asymmetry that the structure's symmetry forbids. Where it makes a site's atoms differ, the largest is given.", "The remaining notes are on the crystal's structure and ground state.", "r²SCAN puts the magnetic metals Cr, Fe and Co too low in energy beside many of their compounds, so one that has been made can seem unstable, most of all where that element is among its competing phases.", "The magnetic orders were compared without spin–orbit coupling, which is strong on W, and can change which is lowest.", "r²SCAN can give a metal moments that are too large, or that the real one lacks, and can choose the wrong order."], "structure": {"cell": {"a": 6.873}, "sites": [["Sc", "4a", 0, 0, 0], ["W", "4c", 0.25, 0.25, 0.25], ["Fe", "16e", 0.6248, 0.6248, 0.6248]], "relaxed_in": "r²SCAN", "starting_structure": "a calculated one from the Alexandria database"}, "values": {"sites": {"Sc": {"Vzz_1e21_V_per_m2": 0.0}, "W": {"Vzz_1e21_V_per_m2": 0.0}, "Fe": {"Vzz_1e21_V_per_m2": -5.79, "asymmetry": 0.0, "Vzz_axis": "along ⟨111⟩"}}}, "ground_state": {"method": "r²SCAN", "program": "dft", "energy_above_hull_meV_per_atom": 155, "magnetic_order": "ferrimagnetic"}, "notes_on_the_results": {"notes": ["Among the atoms of Fe, Vzz lies along 4 different directions.", "By Löwdin's projections, Fe's d orbitals hold 6.76 electrons, and dxy + dx²−y² − (dxz + dyz)/2 − dz² is −0.12, with z along the axis of Vzz. These counts move charge from anions to cations, so they compare only between sites with like neighbours, and to about 0.03 electron. A positive imbalance makes Vzz more positive, but uneven p orbitals, which aren't counted, often outweigh it."]}, "run_times": {"this_property": ["r²SCAN single point with electric field gradients (6 atoms, 17×17×17 k-mesh, spin-polarised): 64 s on 16 vCPUs (Intel Xeon).", "r²SCAN single point with electric field gradients (6 atoms, 13×13×13 k-mesh, spin-polarised): 83 s on 4 vCPUs (Intel Xeon).", "r²SCAN single point (6 atoms, 10×10×10 k-mesh, spin-polarised): 50 s on 4 vCPUs (Intel Xeon).", "Together these used 26 vCPU-minutes."]}}